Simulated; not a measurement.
{"formula": "CaSc3Zr2N6", "space_group": "C2/m", "property": "electric field gradients and quadrupole couplings", "method": {"name": "r²SCAN", "program": "dft", "known_error": "In our tests on 74 crystals, 83 quadrupole couplings of various elements lay typically 10% from the measured ones, and within 25% four times in five, though small ones can be far off."}, "notes": ["The gradients are for atoms at rest. Vzz is the tensor's principal value of largest size. A coupling is the size of eQVzz/h, for the isotope's tabulated quadrupole moment Q (Stone, IAEA, INDC(NDS)-0833, 2021). A site's number counts its element's sites in the structure's order."], "caution": "Some of these results are doubtful; see the notes after them.", "values": {"sites": {"Ca": {"Vzz_1e21_V_per_m2": -1.11, "asymmetry": 0.01, "isotope": "43Ca", "quadrupole_coupling_size_MHz": 1.09, "highest_NQR_line_MHz": 0.234}, "Sc1": {"Vzz_1e21_V_per_m2": 3.63, "asymmetry": 0.3, "Vzz_axis": "towards a neighbouring N", "isotope": "45Sc", "quadrupole_coupling_size_MHz": 19.3, "highest_NQR_line_MHz": 4.11}, "Sc2": {"Vzz_1e21_V_per_m2": -1.78, "asymmetry": 0.01, "Vzz_axis": "towards a neighbouring N", "isotope": "45Sc", "quadrupole_coupling_size_MHz": 9.46, "highest_NQR_line_MHz": 2.03}, "Zr": {"Vzz_1e21_V_per_m2": -3.11, "asymmetry": 0.07, "isotope": "91Zr", "quadrupole_coupling_size_MHz": 13.2, "highest_NQR_line_MHz": 3.97}, "N1": {"Vzz_1e21_V_per_m2": -0.49, "asymmetry": 0.7, "isotope": "14N", "quadrupole_coupling_size_MHz": 0.244, "highest_NQR_line_MHz": 0.226}, "N2": {"Vzz_1e21_V_per_m2": -1.01, "asymmetry": 0.16, "isotope": "14N", "quadrupole_coupling_size_MHz": 0.5, "highest_NQR_line_MHz": 0.395}, "N3": {"Vzz_1e21_V_per_m2": 0.57, "asymmetry": 0.66, "isotope": "14N", "quadrupole_coupling_size_MHz": 0.284, "highest_NQR_line_MHz": 0.26}}}, "structure": {"cell": {"a": 14.072, "b": 3.238, "c": 6.508, "beta": 102.97}, "sites": [["Ca", "2a", 0, 0, 0], ["Sc", "2c", 0, 0, 0.5], ["Sc", "4i", 0.3344, 0, 0.1662], ["Zr", "4i", 0.3359, 0, 0.6682], ["N", "4i", 0.1678, 0, 0.5824], ["N", "4i", 0.1732, 0, 0.0918], ["N", "4i", 0.4957, 0, 0.7298]], "relaxed_in": "r²SCAN", "starting_structure": "a calculated one from the Alexandria database"}, "ground_state": {"method": "r²SCAN", "program": "dft", "energy_above_hull_meV_per_atom": 52, "magnetic_order": "none"}, "notes_on_the_results": {"notes": ["At Ca, Zr, N1, N2 and N3, a coarser mesh of k-points may change the gradient by up to a quarter, or by 0.04 × 10²¹ V/m² where it is small."]}, "run_times": {"this_property": ["r²SCAN single point with electric field gradients, 2 runs (12 atoms): 10 s (648 k-points) and 19 s (1,440 k-points) on 16 vCPUs (AMD EPYC)."]}}